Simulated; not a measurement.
{"formula": "Sc3Zr2TiN6", "space_group": "C2/m", "property": "optical response and colour of a metal", "method": {"name": "r²SCAN", "program": "dft", "known_error": "In our tests on 21 metals, its reflectance near 633 nm missed the measured one by 4 percentage points in the median, but by 19 to 28 in copper, TiN and AuAl₂, and in an earlier test by 38 in VN."}, "notes": ["The spectrum is that of independent particles, without local fields or spin–orbit coupling. The free electrons' damping isn't calculated, but taken as 0.1 eV. The transitions between bands are smeared by 0.1 eV, and their lifetimes, which would smooth peaks and dips, are left out.", "A reflectance is a flat surface's at normal incidence, and the colour is that of its mirror reflection in daylight. They and ε are means over polarisations. The film is free-standing and has that mean ε, and the sunlight is AM1.5G. The sphere is far smaller than the wavelength, and a value for a range is a mean over photon energy. The dip is the lowest clear local minimum from 390 to 750 nm, and its place is only rough.", "The lowest plasmon is taken as the first energy at which ε₁ rises through zero with an ε₂ under 2, or under 5 if that zero is sharp. The strongest peak of energy loss can lie far higher."], "structure": {"cell": {"a": 13.845, "b": 3.169, "c": 6.349, "beta": 103.55}, "sites": [["Sc", "2a", 0, 0, 0], ["Sc", "4i", 0.3359, 0, 0.6653], ["Zr", "4i", 0.3362, 0, 0.1725], ["Ti", "2c", 0, 0, 0.5], ["N", "4i", 0.1632, 0, 0.5801], ["N", "4i", 0.1661, 0, 0.0825], ["N", "4i", 0.4995, 0, 0.7417]], "relaxed_in": "r²SCAN", "starting_structure": "a calculated one from the Alexandria database"}, "values": {"unscreened_plasma_energy_of_free_electrons_eV": 5.25, "least_unscreened_plasma_energy_over_polarisations_eV": 4.83, "polarisation_of_plasmon_and_onset": "in the direction in which the crystal conducts best", "lowest_plasmon_eV": 2.25, "interband_onset_eV": null, "width_of_clear_window_above_plasmon_eV": 0.2, "reflectance_percent": {"450 nm": 15, "550 nm": 21, "633 nm": 68, "650 nm": 71}, "permittivity_at_633_nm": {"ε1": -3.5, "ε2": 1.9}, "dip_in_reflectance": {"wavelength_nm": 520, "reflectance_percent": 6}, "interband_ε2": {"0.5 eV": 28, "0.75 eV": 11, "1 eV": 9.2, "1.25 eV": 5.1, "1.5 eV": 3.5, "2 eV": 1.4, "3 eV": 2.6, "5 eV": 5.9}, "plasmonic_quality_−ε1/ε2_at_633_nm": 1.8, "colour_CIELAB": {"L*": 63, "a*": 42, "b*": 31, "C*": 53}, "sunlight_absorbed_by_an_opaque_piece_percent": 38, "daylight_through_a_10_nm_film_percent": 84, "width_of_hyperbolic_range_eV": 0.0, "absorption_of_a_small_sphere_in_water_um2_per_um3": {"400 to 700 nm": 34, "700 to 1350 nm": 8.0}, "mean_interband_ε2_from_800_to_2500_nm": 9.3}, "ground_state": {"method": "r²SCAN", "program": "dft", "energy_above_hull_meV_per_atom": 28, "magnetic_order": "none"}, "notes_on_the_results": {"notes": ["The free electrons' plasma energy is 5.25 eV (5.5 along b, 5.4 perpendicular to the bc plane and 4.8 along c). The plasmon is given for light polarised in the direction in which the crystal conducts best. With the transitions between bands, the lowest plasmon lies at 2.25 eV, where that polarisation's ε₁ rises through zero and ε₂, with the free electrons' part, is 0.94.", "For light polarised in the direction in which the crystal conducts best, the ε₂ of the transitions between bands is already over 1 at 0.3 eV, the lowest energy that is looked at, so no onset is given. But it falls under 1 higher up. Counting only energies below 5 eV, it stays there longest from 1.97 eV, and that stretch ends at 2.46 eV. It stays under 1 from the plasmon up to 2.46 eV, which is a clear window of 0.20 eV.", "At 633 nm, by axis, ε is −3.8 + 1.6i at 51° from a, −3.5 + 2.8i at 37° from c and −3.4 + 1.4i along b. Depending on the polarisation, the reflectance runs from 59 to 74%, a contrast of 16 points by the unrounded values.", "Between 0.5 and 5 eV, a small sphere of it in water absorbs with its most prominent peak at 1.97 eV, where its cross-section for each volume is 123 μm² per μm³ and ε is −3.6 + 1.4i for the polarisation that absorbs most. The sphere's plasmon needs ε₁ near −3.5 and a small ε₂."]}, "run_times": {"this_property": ["r²SCAN single point with independent-particle optics (12 atoms, 525 k-points, 126 bands, k·p interpolation between the k-points): 45 s on 16 vCPUs (AMD EPYC)."]}}